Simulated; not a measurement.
{"formula": "TiCu", "space_group": "P4/nmm", "property": "pair of antisites", "of": {"defect": "Cu and Ti on each other's sites", "charge": 0}, "method": {"name": "r²SCAN supercell, relaxed in a fixed cell", "program": "dft", "known_error": "It wasn't checked against measurement; in seven tests a larger cell changed it by up to 0.34 eV, and may change it by more where the two atoms aren't neighbours or leave their sites."}, "notes": ["Two nearby atoms of unlike elements, from among Cu and Ti, were exchanged in a supercell of 64 atoms that repeats every 10.6 Å, and all atoms were relaxed in the fixed cell."], "caution": "The crystal's structure or ground state is in some doubt; see the notes after the results.", "structure": {"origin_choice": 2, "cell": {"a": 3.1, "c": 5.868}, "sites": [["Ti", "2c", 0.25, 0.25, 0.1459], ["Cu", "2c", 0.25, 0.25, 0.6092]], "relaxed_in": "r²SCAN", "starting_structure": "a measured one from the Crystallography Open Database"}, "values": {"energy_to_exchange_two_nearby_atoms_eV": 1.87}, "ground_state": {"method": "r²SCAN", "program": "dft", "energy_above_hull_meV_per_atom": 0, "magnetic_order": "none"}, "notes_on_the_results": {"notes": ["The cheapest pair is Cu–Ti (2.72 Å), whose exchange takes 1.87 eV.", "The mean distance to the atoms that were nearest to each site goes from 2.60 to 2.66 Å with Ti on Cu's site and from 2.70 to 2.71 Å with Cu on Ti's site.", "The exchanged atoms' moments: Ti +1.1 μB, against +0.0 on its own site. Each is counted in a sphere whose size follows the atom's shortest bond, so part of a change can come from that. It has a moment of 4.71 μB.", "A learned potential (PET-OMat) gave DFT its first guesses, and found no other low minimum by pushing the atoms around this pair, leaving aside any in which it goes back. Also relaxed: Cu–Ti (2.62 Å), 0.02 eV higher.", "The remaining notes are on the crystal's structure and ground state.", "Learned potentials relaxed some other structures of this formula and put them higher, and DFT didn't calculate them, so one may still be lower."]}, "run_times": {"this_property": ["The learned potential PET-OMat, relaxations of a supercell with an antisite pair (64 atoms, 2 defect positions): 24 s on 16 vCPUs (Intel Xeon).", "r²SCAN relaxation in a fixed cell, 5 runs (64 atoms, 3×3×3 k-mesh): from 6.4 min (4 steps) to 72 min (spin-polarised, 6 steps) on 16 vCPUs, summing to 1.9 h.", "r²SCAN single point, 3 runs (64 atoms, spin-polarised): from 4.6 min (3×3×3 k-mesh) to 54 min (192 k-points) on 16 vCPUs, summing to 73 min.", "r²SCAN single point, 2 runs (4 atoms): 4 s (432 k-points) and 14 s (3,072 k-points) on 4 vCPUs (AMD EPYC).", "r²SCAN single point (64 atoms, 192 k-points, spin-polarised): 36 min on 32 vCPUs (AMD EPYC).", "Together these used 70 vCPU-hours.", "Its runs, timed or not, include those on the perfect crystal."]}}